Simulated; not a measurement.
{"formula": "YbGeTe3", "space_group": "P-31m", "property": "Bader charges", "method": {"name": "r²SCAN+rVV10, with Bader's analysis of the density", "program": "our DFT code", "known_error": "In our tests on over 100 crystals, our DFT code's and VASP's mean charges of an element differed by 0.01 e in the median, and by about 0.3 e at most, in perchlorates, where our DFT code's match a calculation with all the electrons."}, "notes": ["A Bader charge is not an oxidation state: in a salt it's usually smaller, and in an alloy it also counts how the atoms share the space.", "Our own script averages the atoms' charges, and gives any maximum of the density on a bond between two like atoms of a non-metal or metalloid to those atoms.", "Electrons between the atoms, as in an electride, count as an atom's unless the density has a maximum there.", "The values leave out spin–orbit coupling.", "The remaining notes are on the crystal's structure and ground state.", "r²SCAN binds trivalent Yb too weakly, by about 0.6 eV for each Yb atom beyond its usual error, and divalent YbCl₂ by 0.4, in our tests against measurement. It also puts Yb's filled 4f levels too high, which narrows the gap of a compound of divalent Yb or closes it.", "r²SCAN+rVV10 can give a metal moments that are too large, or that the real one lacks, and can choose the wrong order."], "caution": "The crystal's structure or ground state is in some doubt; see the notes after the results.", "structure": {"cell": {"a": 7.199, "c": 7.239}, "sites": [["Yb", "2c", "1/3", "2/3", 0], ["Ge", "2e", 0, 0, 0.167], ["Te", "6k", 0.3441, 0, 0.2745]], "relaxed_in": "r²SCAN+rVV10", "starting_structure": "a guess, made by putting other elements into another crystal's structure, and relaxing or resizing it with learned potentials"}, "values": {"mean_charges_e": {"Yb": 1.6, "Ge": 0.34, "Te": -0.65}, "mean_basin_volumes_Å3": {"Yb": 17.1, "Ge": 19.8, "Te": 41.8}}, "ground_state": {"method": "r²SCAN+rVV10", "program": "our DFT code", "energy_above_hull_meV_per_atom": 62, "magnetic_order": "antiferromagnetic"}, "notes_on_the_results": {"notes": ["The remaining notes are on the crystal's structure and ground state.", "A distortion to a lower symmetry strains the crystal by up to 1.2% and shifts atoms by up to 0.01 Å, which is averaged out in the structure that is given.", "With an open 4f shell on Yb, the crystal may really have a gap: in our tests r²SCAN left none in NaYbS₂, to which HSE06 gave 2.2 eV."]}, "run_times": {"this_property": ["Our DFT code, r²SCAN+rVV10 single point with Bader charges (10 atoms, 300 k-points, spin-polarised): 18 min on 16 vCPUs (Intel Xeon)."]}}